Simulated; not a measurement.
{"formula": "Ir2Al3", "space_group": "P-3m1", "property": "orbital make-up of the electronic states", "method": {"name": "r²SCAN, with Löwdin's projections of the states", "program": "our DFT code", "known_error": "In our tests on 61 crystals, our DFT code and VASP agreed within 0.05 eV on a centre and 1 point on a share nine times in ten, but another choice of orbitals often changes a share by 10 to 60% of itself, and typically moves a centre by 0.1 eV, or by 0.3 for an early metal's d and 0.7 for a metal's p."}, "notes": ["Our DFT code projects the states on free atoms' orbitals, made orthogonal by Löwdin's method, and our own script averages over energy, so counts and shares are approximate.", "A shell's centre is the mean energy of the middle 80% of its filled states, over all its element's atoms, and its marks are the means around their 10% and 90% points. Its count includes its share of the bonds, so a formally empty shell has one too.", "Energies are from the Fermi level, and states are counted down to −12 eV, or −17 for Al 3p. A shell may have gaps between its marks, so its centre is a mean and needn't be a level. Weight in a distant band can pull a mark far out, and the centre too.", "Densities of states are of both spins, and are converged to about 5%, except beside narrow peaks and in dips. Those at the Fermi level are averaged over about 0.1 eV, so beside a steep edge they take in its tail.", "The rest of the states lies in shells that aren't named, such as most elements' outer s, or in no orbital, as between the atoms. Most metals' empty p shells aren't projected on, so their neighbours' counts and shares take in part of that weight.", "These states are calculated without spin–orbit coupling, which would split Ir 5d."], "values": {"filled_shells": {"Ir 5d": {"electrons_per_atom": 8.2, "centre_eV": -3.13, "lower_mark_eV": -5.7, "upper_mark_eV": -1.2}, "Al 3p": {"electrons_per_atom": 2.0, "centre_eV": -4.02, "lower_mark_eV": -7.9, "upper_mark_eV": -0.8}}, "states_at_the_fermi_level_per_eV_per_atom": 0.55, "mean_states_per_eV_per_atom_in_ranges_from_the_fermi_level": {"−1.5 to 0 eV": 0.48, "−0.3 to 0 eV": 0.5, "0 to 0.3 eV": 0.48, "0 to 1.5 eV": 0.29}, "shares_at_the_fermi_level_percent": {"Ir 5d": 46, "Al 3p": 39, "the rest": 14}, "states_at_the_fermi_level_per_eV_per_atom_of_its_element": {"Ir 5d": 0.63, "Al 3p": 0.36}}, "structure": {"cell": {"a": 4.18, "c": 5.119}, "sites": [["Ir", "2d", "1/3", "2/3", 0.1561], ["Al", "1a", 0, 0, 0], ["Al", "2d", "1/3", "2/3", 0.6416]], "relaxed_in": "r²SCAN", "starting_structure": "a calculated one from the Alexandria database"}, "ground_state": {"method": "r²SCAN", "program": "our DFT code", "energy_above_hull_meV_per_atom": 93, "magnetic_order": "none"}, "notes_on_the_results": {"notes": ["Within 1.5 eV of the Fermi level the density of states, per eV and atom and averaged over about 0.1 eV, is highest (0.99) at the lower end of that range. Within 1.5 eV of the Fermi level it is lowest (0.15) at the upper end of that range."]}, "run_times": {"this_property": ["Our DFT code, r²SCAN single point with density of states (5 atoms, 700 k-points, 4,212-point k-mesh for the density of states): 20 s on 4 vCPUs (AMD EPYC)."]}}